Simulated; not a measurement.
{"series": "Splitting the dimer of ZnBrZ, in the gas", "what_changes": "the ligand Z", "about": "These values are gathered from the members' own records, and the series may have further members that aren't given here. A pair of members is compared in the methods that have both. The methods disagree on it if two put it in opposite orders, each by more than any stated margin, and it's otherwise too close to tell if one is within that margin. Signs are counted likewise. A percentage is null where the mean size is within the margin. Agreement between methods doesn't show that they're right.", "quantities": [{"quantity": "the reaction's enthalpy at 298 K, in kJ/mol", "methods_and_checks": ["Single points, in Gaussian bases, on PBE0-D3(BJ) structures, with shared vibrational and spin–orbit terms. CCSD(T) is in a triple-zeta basis, with MP2's correction to quadruple zeta. A member may never have been made. The check that follows covers only the members that are marked as within it. On 20 measured enthalpies of splitting dimers (halides of Li, Na, K, Al, Ga, In, Sn and Fe, and Al2Me6), ωB97M-V is off by a mean of 5 kJ/mol (3.1%), and passes the marks that were set beforehand."], "members": [{"member": "ZnHBr (Z = H)", "note": "The dimer is bridged by 2 Br.", "ωB97M-V": 68.2, "PBE0-D3(BJ)": 72.3, "r²SCAN-D4": 73.4, "ωB97M(2)": 68.7, "CCSD(T)": 75.3}, {"member": "ZnMeBr (Z = Me)", "note": "The dimer is bridged by 2 Br.", "ωB97M-V": 58.8, "PBE0-D3(BJ)": 62.5, "r²SCAN-D4": 62.4, "ωB97M(2)": 58.0, "CCSD(T)": 60.9}, {"member": "ZnClBr (Z = Cl)", "note": "The dimer is bridged by 2 Cl.", "ωB97M-V": 86.7, "PBE0-D3(BJ)": 89.2, "r²SCAN-D4": 92.1, "ωB97M(2)": 86.4, "CCSD(T)": 90.6}, {"member": "ZnBr2 (Z = Br)", "note": "The dimer is bridged by 2 Br.", "ωB97M-V": 81.2, "PBE0-D3(BJ)": 86.5, "r²SCAN-D4": 87.1, "ωB97M(2)": 81.9, "CCSD(T)": 84.2}], "agreement": {"margin": 4.0, "all methods": {"on_each_member's_sign": {"agree": 4, "disagree": 0}, "on_each_pair's_order": {"agree": 5, "disagree": 0, "too_close_to_tell": 1}}, "PBE0-D3(BJ) against ωB97M-V": {"on_each_member's_sign": {"agree": 4, "disagree": 0}, "on_each_pair's_order": {"agree": 5, "disagree": 0, "too_close_to_tell": 1}, "mean_difference": 3.9, "mean_absolute_difference_as_percent_of_the_mean_size": 5.3, "mean_absolute_difference_in_changes_between_members_as_percent_of_their_mean_size": 9.1}, "r²SCAN-D4 against ωB97M-V": {"on_each_member's_sign": {"agree": 4, "disagree": 0}, "on_each_pair's_order": {"agree": 6, "disagree": 0}, "mean_difference": 5.02, "mean_absolute_difference_as_percent_of_the_mean_size": 6.8, "mean_absolute_difference_in_changes_between_members_as_percent_of_their_mean_size": 7.3}, "ωB97M(2) against ωB97M-V": {"on_each_member's_sign": {"agree": 4, "disagree": 0}, "on_each_pair's_order": {"agree": 6, "disagree": 0}, "mean_difference": 0.025, "mean_absolute_difference_as_percent_of_the_mean_size": 0.8, "mean_absolute_difference_in_changes_between_members_as_percent_of_their_mean_size": 5.5}, "CCSD(T) against ωB97M-V": {"on_each_member's_sign": {"agree": 4, "disagree": 0}, "on_each_pair's_order": {"agree": 6, "disagree": 0}, "mean_difference": 4.02, "mean_absolute_difference_as_percent_of_the_mean_size": 5.5, "mean_absolute_difference_in_changes_between_members_as_percent_of_their_mean_size": 16.4}}}]}